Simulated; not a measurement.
{"formula": "Ag2MgInF7", "space_group": "Imma", "property": "electronic permittivity and Born charges", "method": {"name": "HSE06 perturbation theory, with the ions held, on the structure from r²SCAN", "program": "dft", "known_error": "In our tests of HSE06 on 19 crystals without moments, the electronic permittivity was typically 2% from the measured one, and at worst 35% too low."}, "notes": ["The indices and the reflectance, at normal incidence, hold well below the gap and above the vibrations, and the polarisability is by Clausius and Mossotti's relation. A single permittivity is a mean over directions, and the single index and the reflectance follow from the mean electronic permittivity. The principal indices are listed lowest first, and the birefringence is their spread.", "Tensors have x along a and y in the plane of a and b, and a Born tensor is that of the atom at its site's listed position, with a row for each direction of the field. An element's sites are numbered in the structure's order.", "The structure's stability wasn't tested in HSE06.", "The remaining notes are on the crystal's structure and ground state.", "r²SCAN puts Cu's and Ag's filled d levels too high, so such a compound's gap is typically 1 to 2 eV too narrow, and can close."], "values": {"electronic_permittivity": 2.34, "refractive_index": 1.53, "principal_refractive_indices": [1.52, 1.527, 1.542], "birefringence": 0.022, "reflectance_below_the_gap": 0.044, "electronic_polarisability_Å3_per_formula_unit": 11.4, "electronic_permittivity_tensor": [[2.38, 0, 0], [0, 2.33, 0], [0, 0, 2.31]], "born_charges_e": [{"site": "Ag1", "mean": 1.36, "tensor": [[1.46, 0, 0], [0, 1.23, 0.13], [0, 0.17, 1.38]]}, {"site": "Ag2", "mean": 1.34, "tensor": [[1.49, 0, -0.13], [0, 1.42, 0], [-0.13, 0, 1.11]]}, {"site": "Mg", "mean": 2.14, "tensor": [[1.99, 0, 0.13], [0, 2.2, 0], [-0.02, 0, 2.23]]}, {"site": "In", "mean": 3.15, "tensor": [[3.28, 0, 0], [0, 3.1, -0.27], [0, -0.33, 3.08]]}, {"site": "F1", "mean": -1.13, "tensor": [[-1.27, 0, 0], [0, -1.11, 0], [0, 0, -0.99]]}, {"site": "F2", "mean": -1.18, "tensor": [[-1.04, 0, 0], [0, -1.14, 0.14], [0, 0.15, -1.34]]}, {"site": "F3", "mean": -1.13, "tensor": [[-1.22, -0.18, -0.09], [-0.17, -1.14, -0.15], [-0.07, -0.13, -1.03]]}]}, "structure": {"cell": {"a": 7.466, "b": 10.582, "c": 7.803}, "sites": [["Ag", "4a", 0, 0, 0], ["Ag", "4c", 0.25, 0.25, 0.25], ["Mg", "4d", 0.25, 0.25, 0.75], ["In", "4b", 0, 0, 0.5], ["F", "4e", 0, 0.25, 0.8153], ["F", "8h", 0, 0.1012, 0.269], ["F", "16j", 0.2073, 0.1191, 0.5709]], "relaxed_in": "r²SCAN", "starting_structure": "a calculated one from the Materials Cloud three-dimensional crystals database, as copied in the data set Massive Atomic Diversity"}, "ground_state": {"method": "r²SCAN", "program": "dft", "energy_above_hull_meV_per_atom": 9, "magnetic_order": "none"}, "run_times": {"this_property": ["HSE06 single point (22 atoms, 16 k-points): 19 s on 16 vCPUs (AMD EPYC).", "HSE06 DFPT permittivity and Born charges with their ground state (22 atoms, 16 k-points): 7.2 min on 16 vCPUs (AMD EPYC).", "Together these used 2.0 vCPU-hours."]}}